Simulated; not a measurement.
{"formula": "Li5FeSi2O8", "space_group": "C2", "property": "effective masses", "method": {"name": "r²SCAN+U without spin–orbit coupling or phonons, as the bare bands' conductivity masses, averaged over each edge's carriers at 300 K", "program": "The DFT code and BoltzTraP2 26.3.1"}, "notes": ["A carrier's mass is the harmonic mean over directions.", "The distance to the next band is the least at one k-point, among the states within 0.1 eV of the edge.", "The moments are held in their order, which a real crystal may have lost at 300 K. Another order, even of nearly the same energy, can halve or double a heavy mass.", "Values are capped at 50 mₑ. A heavier mass is only rough, and the interpolation's noise can make it far too light.", "These masses can depend strongly on the U, and with the same U two codes differed by a quarter in one of our tests. Real carriers in such a crystal may hop as small polarons, which are left out.", "The remaining notes are on the crystal's structure and ground state.", "In our tests on oxides, the gap in r²SCAN with a U missed measured ones by 0.5 eV on average, and was about as often too wide as too narrow.", "r²SCAN+U can choose the wrong magnetic order, or give one to a crystal that really has none."], "caution": "Some of these results are doubtful; see the notes after them.", "structure": {"cell": {"a": 7.275, "b": 7.38, "c": 6.224, "beta": 90.51}, "sites": [["Li", "2a", 0, 0, 0], ["Li", "2a", 0, 0.351, 0], ["Li", "2b", 0, 0.3674, 0.5], ["Li", "4c", 0.1857, 0.6548, 0.7634], ["Fe", "2b", 0, 0.9947, 0.5], ["Si", "4c", 0.1745, 0.6644, 0.2436], ["O", "4c", 0.0299, 0.5004, 0.25], ["O", "4c", 0.0439, 0.8513, 0.2587], ["O", "4c", 0.1955, 0.1631, 0.5329], ["O", "4c", 0.1974, 0.1712, 0.9639]], "relaxed_in": "r²SCAN+U (U = 2.5 eV on Fe)", "starting_structure": "a calculated one from the Alexandria database"}, "values": {"electron_mass_mₑ": "over 50", "electron_masses_by_direction_mₑ": {"at 16° from [101]": "over 50", "along b": "over 50", "at 7° from [10−1]": "over 50"}, "electron_density_of_states_mass_mₑ": 31, "effective_density_of_conduction_states_at_300_K_per_cm3": 4.4e+21, "distance_to_the_next_conduction_band_of_its_spin_eV": 0.1, "hole_mass_mₑ": 7.6, "hole_masses_by_direction_mₑ": {"at 19° from [10−1]": 4.8, "along b": 5.6, "at 10° from [101]": "over 50"}, "hole_density_of_states_mass_mₑ": 13, "effective_density_of_valence_states_at_300_K_per_cm3": 1.2e+21, "distance_to_the_next_valence_band_of_its_spin_eV": 0.01}, "ground_state": {"method": "r²SCAN+U", "program": "dft", "energy_above_hull_meV_per_atom": 24, "magnetic_order": "antiferromagnetic"}, "notes_on_the_results": {"notes": ["Electrons: 350 mₑ at 16° from [101], 1000 along b and 2100 at 7° from [10−1], with a harmonic mean of 690. Their density-of-states mass, with all bands and valleys, is 31.2 mₑ. At the edge's own wavevector, the next band of its spin lies 0.13 eV higher. Among the states within 0.1 eV of the edge, that vertical distance falls to about 0.10 eV.", "Holes: 4.76 mₑ at 19° from [10−1], 5.60 along b and 170 at 10° from [101], with a harmonic mean of 7.60. Their density-of-states mass, with all bands and valleys, is 12.8 mₑ. At the edge's own wavevector, the next band of its spin lies 0.01 eV lower. Among the states within 0.1 eV of the edge, that vertical distance is no smaller.", "The magnetic cell is twice as large as the crystal's primitive cell. That folds the bands, so the next band can be the same one, brought from another wavevector."], "on_the_method": {"known_error": "We have no test on magnets or on bands as narrow as its electrons' and holes', whose masses depend strongly on the functional and the U, and whose real carriers often hop as small polarons."}}, "run_times": {"this_property": ["r²SCAN+U single point with band energies, 5 runs (32 atoms, 5×5×5 k-mesh, spin-polarised): from 27 s (bands at 2 k-points) to 3.4 min (bands at 301 k-points) on 16 vCPUs (Intel Xeon), summing to 9.3 min.", "BoltzTraP2, band interpolation and Boltzmann transport (32 atoms, 22 bands, 316 irreducible k-points): 9 s on 4 vCPUs (Intel Xeon).", "Together these used 2.5 vCPU-hours."]}}